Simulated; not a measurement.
{"formula": "CaRhPdAs2", "space_group": "I-4m2", "property": "orbital make-up of the electronic states", "method": {"name": "r²SCAN, with Löwdin's projections of the states", "program": "our DFT code", "known_error": "In our tests on 61 crystals, our DFT code and VASP agreed within 0.05 eV on a centre and 1 point on a share nine times in ten, but another choice of orbitals often changes a share by 10 to 60% of itself, and typically moves a centre by 0.1 eV, or by 0.3 for an early metal's d and 0.7 for a metal's p."}, "notes": ["Our DFT code projects the states on free atoms' orbitals, made orthogonal by Löwdin's method, and our own script averages over energy, so counts and shares are approximate.", "A shell's centre is the mean energy of the middle 80% of its filled states, over all its element's atoms, and its marks are the means around their 10% and 90% points. Its count includes its share of the bonds, so a formally empty shell has one too.", "Energies are from the Fermi level, and states are counted down to −12 eV, or −17 for As 4s and As 4p. A shell may have gaps between its marks, so its centre is a mean and needn't be a level. Weight in a distant band can pull a mark far out, and the centre too.", "Densities of states are of both spins, and are converged to about 5%, except beside narrow peaks and in dips. Those at the Fermi level are averaged over about 0.1 eV, so beside a steep edge they take in its tail.", "The rest of the states lies in shells that aren't named, such as most elements' outer s, or in no orbital, as between the atoms. Most metals' empty p shells aren't projected on, so their neighbours' counts and shares take in part of that weight.", "The empty d shell of Ca is projected on for the shares, and not for the counts.", "The d shell of Ca is wide enough to take in part of the neighbours' states, so its weight at the Fermi level can be too high."], "values": {"filled_shells": {"Rh 4d": {"electrons_per_atom": 8.5, "centre_eV": -2.64, "lower_mark_eV": -5.0, "upper_mark_eV": -0.6}, "Pd 4d": {"electrons_per_atom": 9.3, "centre_eV": -3.76, "lower_mark_eV": -5.6, "upper_mark_eV": -1.7}, "As 4s": {"electrons_per_atom": 1.6, "centre_eV": -12.05, "lower_mark_eV": -13.4, "upper_mark_eV": -5.9}, "As 4p": {"electrons_per_atom": 3.7, "centre_eV": -4.46, "lower_mark_eV": -6.6, "upper_mark_eV": -0.9}}, "states_at_the_fermi_level_per_eV_per_atom": 0.75, "mean_states_per_eV_per_atom_in_ranges_from_the_fermi_level": {"−1.5 to 0 eV": 0.56, "−0.3 to 0 eV": 0.69, "0 to 0.3 eV": 0.55, "0 to 1.5 eV": 0.37}, "shares_at_the_fermi_level_percent": {"Rh 4d": 38, "As 4p": 27, "Pd 4d": 14, "Ca 3d": 12, "As 4s": 3, "the rest": 6}, "states_at_the_fermi_level_per_eV_per_atom_of_its_element": {"Ca 3d": 0.44, "Rh 4d": 1.42, "Pd 4d": 0.54, "As 4s": 0.053, "As 4p": 0.51}}, "structure": {"cell": {"a": 4.27, "c": 10.146}, "sites": [["Ca", "2a", 0, 0, 0], ["Rh", "2c", 0, 0.5, 0.25], ["Pd", "2d", 0, 0.5, 0.75], ["As", "4e", 0, 0, 0.3759]], "relaxed_in": "r²SCAN", "starting_structure": "a calculated one from the Alexandria database"}, "ground_state": {"method": "r²SCAN", "program": "our DFT code", "energy_above_hull_meV_per_atom": 89, "magnetic_order": "none"}, "notes_on_the_results": {"notes": ["Within 1.5 eV of the Fermi level the density of states, per eV and atom and averaged over about 0.1 eV, is highest (0.81) at −0.55 eV. It stays above half of that from −0.78 to +0.28 eV. Within 1.5 eV of the Fermi level it is lowest (0.29) at +0.95 eV."]}, "run_times": {"this_property": ["Our DFT code, r²SCAN single point with density of states, 2 runs (5 atoms, 9×9×9 k-mesh, 17×17×17 k-mesh for the density of states): 49 to 59 s each on 4 vCPUs (AMD EPYC).", "Of these, the runs added for the analysis of the shells (methods run: r²SCAN) used 3.9 vCPU-minutes.", "Of these, the runs added for the analysis of the Fermi level (methods run: r²SCAN) used 3.3 vCPU-minutes.", "A calculation may also rest on runs that weren't added for it."]}}